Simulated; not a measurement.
{"formula": "CH4LaNaO7P2", "space_group": "P2_1/c", "property": "band gap under pressure", "method": {"name": "r²SCAN+rVV10, from cells of slightly less and more volume with the shape and atoms relaxed, at 0 K", "program": "dft", "known_error": "In our tests of r²SCAN on nine mostly stiff crystals without moments, the gap's dE/d ln V was on average 1.0 eV from the measured one and its dE/dP 7 meV per GPa, though a soft crystal's error per GPa can be many times that."}, "notes": ["The remaining notes are on the crystal's structure and ground state.", "The gap in r²SCAN+rVV10 is typically 20 to 30% too narrow, by our tests."], "caution": "Some of these results are doubtful; see the notes after them.", "structure": {"cell": {"a": 6.828, "b": 14.884, "c": 6.758, "beta": 90.09}, "sites": [["Na", "4e", 0.1889, 0.0391, 0.1476], ["La", "4e", 0.322, 0.5993, 0.1077], ["H", "4e", 0.0486, 0.7267, 0.3742], ["H", "4e", 0.1137, 0.6535, 0.513], ["H", "4e", 0.1974, 0.2173, 0.8854], ["H", "4e", 0.3318, 0.2439, 0.6731], ["C", "4e", 0.2965, 0.1892, 0.7746], ["P", "4e", 0.1704, 0.1034, 0.6389], ["P", "4e", 0.4758, 0.6576, 0.608], ["O", "4e", 0.0091, 0.6477, 0.952], ["O", "4e", 0.0545, 0.661, 0.3834], ["O", "4e", 0.1224, 0.025, 0.7794], ["O", "4e", 0.3114, 0.066, 0.4796], ["O", "4e", 0.3647, 0.5932, 0.7431], ["O", "4e", 0.3657, 0.7459, 0.5784], ["O", "4e", 0.4796, 0.1131, 0.091]], "relaxed_in": "r²SCAN+rVV10", "starting_structure": "a measured one from the Crystallography Open Database"}, "values": {"gap_slope_with_pressure_meV_per_GPa": null, "gap_slope_with_log_volume_eV": null, "least_direct_gap_slope_with_log_volume_eV": null, "hydrostatic_bulk_modulus_GPa": null}, "ground_state": {"method": "r²SCAN+rVV10", "program": "dft", "energy_above_hull_meV_per_atom": 71, "band_gap_eV": 5.54, "magnetic_order": "none"}, "notes_on_the_results": {"notes": ["Under pressure the cell's shape doesn't follow smoothly, so the numbers that follow may be far off, and don't count as results. With 2% less and more volume (steps of 0.02 in ln V), and the shape and atoms relaxed, the pressure changes by +1.18 and −0.75 GPa, which is a bulk modulus of 48.2 GPa. Each 1% of volume changes a by 0.20%, b by 0.61% and c by 0.19%, and the angles too. The r²SCAN+rVV10 gap changes by +61 meV when squeezed and by −8 meV when stretched. Those make no single slope. The squeezed side alone gives a dE/d ln V of −3.04 eV and the stretched side −0.39, and neither counts as a result. The least direct gap changes by +63 meV when squeezed and by −8 meV when stretched. Those make no single slope. The squeezed side alone gives a dE/d ln V of −3.14 eV and the stretched side −0.39, and neither counts as a result.", "A small strain leads to a lower energy, so the structure may be unstable, and these results are for it with its symmetry kept.", "The remaining notes are on the crystal's structure and ground state.", "Started from a learned potential's guess instead, DFT relaxes the crystal into another form, with space group P2_1/c and 10.77 Å³ per atom, which is 3 meV per atom lower."]}, "run_times": {"this_property": ["r²SCAN+rVV10 relaxation in a fixed cell, 9 runs (64 atoms, 60 k-points): from 48 s (4 steps) to 4.5 min (10 steps) on 16 vCPUs, summing to 22 min.", "r²SCAN+rVV10 single point with band energies, 3 runs (64 atoms, 16 k-points): from 29 s (bands at 39 k-points) to 63 s (bands at 40 k-points) on 16 vCPUs (Intel Xeon), summing to 2.6 min.", "Together these used 6.4 vCPU-hours."]}}